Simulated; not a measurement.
{"formula": "K4IrO6", "space_group": "R-3c", "property": "Mössbauer parameters", "of": {"nucleus": "193Ir"}, "method": {"name": "r²SCAN", "program": "dft", "known_error": "These runs use the DFT code's usual PAW data, as the ground state did."}, "notes": ["The hyperfine field rests on the calculated magnetic order, leaves out its orbital and dipolar parts, which can be as large, and isn't given as a value. It has hardly been tested at this nucleus, and may be several times off.", "Spin–orbit coupling is left out, which can move the gradients at and beside Ir. In our tests it moved some heavy elements' by next to nothing, and Bi's in Bi₂Se₃ by over half.", "The gradients are those of the magnetic state, whose order, uneven filling of the orbitals or slight distortion can give a site a gradient or an asymmetry that the structure's symmetry forbids.", "The gradient at Ir depends on how its open d shell is filled, which spin–orbit coupling, left out here, can change. In our tests on four salts of Fe with nearly degenerate d orbitals, the splittings were mostly 1.6 to 3 times too large.", "The remaining notes are on the crystal's structure and ground state.", "The magnetic orders were compared without spin–orbit coupling, which is strong on Ir, and can change which is lowest.", "r²SCAN can choose the wrong magnetic order, or give one to a crystal that really has none."], "caution": "The crystal's structure or ground state is in some doubt; see the notes after the results.", "values": {"sites": {"Ir": {"isomer_shift_mm_per_s": 2.29, "quadrupole_splitting_mm_per_s": 3.41, "Vzz_1e21_V_per_m2": 22.1, "asymmetry": 0.08, "Vzz_axis": "towards a neighbouring O", "contact_hyperfine_field_T": null}}}, "structure": {"cell": {"a": 10.045, "c": 12.792}, "sites": [["K", "6a", 0, 0, 0.25], ["K", "18e", 0.3564, 0, 0.25], ["Ir", "6b", 0, 0, 0], ["O", "36f", 0.0175, 0.1607, 0.4147]], "relaxed_in": "r²SCAN", "starting_structure": "a calculated one from the Alexandria database"}, "ground_state": {"method": "r²SCAN", "program": "dft", "energy_above_hull_meV_per_atom": 20, "magnetic_order": "ferromagnetic", "kind_of_order_is_decided_in_this_method": false}, "notes_on_the_results": {"notes": ["The parameters are for atoms at rest. Velocities are for the γ ray of 73 keV. The splitting has the sign of eQVzz, for the ground level's tabulated quadrupole moment Q of +751 mb (Stone, IAEA, INDC(NDS)-0833, 2021).", "At Ir the calculation gives a contact hyperfine field of −26.3 T, counted as positive along the crystal's net spin moment.", "By Löwdin's projections in the DFT code, Ir's d orbitals hold 6.41 electrons, and dxy + dx²−y² − (dxz + dyz)/2 − dz² is +0.27, with z along the axis of Vzz. These counts move charge from anions to cations, so they compare only between sites with like neighbours, and to about 0.03 electron. A positive imbalance makes Vzz more positive, but uneven p orbitals, which aren't counted, often outweigh it.", "The isomer shift is against Ir metal, from the density at the nucleus by a straight line that is fitted to the measured shifts of 7 sites. So few sites make the known error itself unsure, and five of them are complex ions, which we calculated in salts of our own choice.", "The remaining notes are on the crystal's structure and ground state.", "The magnetic order is undecided, since the lowest states are too close to rank with confidence.", "A distortion to a lower symmetry strains the crystal by up to 0.4% and shifts atoms by up to 0.07 Å, which is averaged out in the structure that is given.", "Without a U, the gap in r²SCAN of a compound with moments on an open d shell can be several times too narrow.", "We don't give the band gap with spin–orbit coupling, which is in doubt."]}, "run_times": {"this_property": ["r²SCAN single point with electric field gradients (22 atoms, 540 k-points, spin-polarised): 1.8 min on 16 vCPUs (Intel Xeon).", "r²SCAN single point with electric field gradients on a coarser k-mesh as a check (22 atoms, 250 k-points, spin-polarised): 67 s on 16 vCPUs (Intel Xeon).", "r²SCAN single point (22 atoms, 250 k-points, spin-polarised): 93 s on 16 vCPUs (AMD EPYC).", "Together these used 71 vCPU-minutes."]}}